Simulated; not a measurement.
{"formula": "Co2RhTe6", "space_group": "C2/m", "property": "relaxed structure and formation energy", "method": {"name": "r²SCAN", "program": "dft", "known_error": "On compounds other than oxides and halides in our tests, it missed measured formation enthalpies by 0.06 eV per atom and volumes by 1.6% on average. Its competing phases and elements may have used any of our builds. Put on one zero, their energies agreed within 0.13 meV per atom in nine of ten, but about one magnetic run in fifty ended in another state."}, "notes": ["A learned potential took the relaxation's first steps, and DFT finished it. No distortion of lower symmetry was looked for, except any that an order of spins or orbitals brings, so the crystal may be unstable against one.", "The values with spin–orbit coupling rest on a further run, with no atom moved. All the others leave it out.", "The hull is built from a list of measured and predicted phases of these elements, in the same method. Most of those were relaxed by a learned potential and then loosely by DFT, which in a few left the potential's cell as it was.", "In our tests the cohesive energies of 22 transition metals missed by 0.4 eV per atom on average, and a compound carries its elements' errors in proportion.", "The states at the Fermi level are averaged over about 0.1 eV.", "A label such as Te1 counts that element's sites, in the structure's order.", "The formation energy is relative to ferromagnetic fcc Co (lower in r²SCAN than its usual form), fcc Rh and trigonal Te.", "Our list of phases has no other structure of this formula, so none was compared."], "values": {"formation_energy_eV_per_atom": -0.254, "energy_above_hull_meV_per_atom": 14, "cohesive_energy_eV_per_atom": 3.42, "band_gap_eV": 0.0, "states_at_fermi_level_per_eV_per_atom": 0.25, "unenhanced_sommerfeld_coefficient_mJ_per_K2_per_mol_of_atoms": 0.59, "density_g_per_cm3": 7.98, "volume_Å3_per_atom": 22.8, "magnetic_order": "none", "formation_energy_with_spin_orbit_eV_per_atom": -0.247, "band_gap_with_spin_orbit_eV": 0.0, "states_at_fermi_level_with_spin_orbit_per_eV_per_atom": 0.25, "dimensions_of_bonding": 3, "is_polar": false, "nearest_neighbours_Å": {"Co–Te": 2.5, "Rh–Te": 2.65}, "neighbours": {"Co": "6 Te at 2.50 to 2.68 Å [CoTe₆ octahedron, angles 80 to 100°]", "Rh": "6 Te (4 at 2.65 and 2 at 2.67 Å) [RhTe₆ octahedron, angles 86 to 94°]", "Te1": "2 Co at 2.54 Å and 1 Rh at 2.67 Å", "Te2": "3 Co (2 at 2.58 and 1 at 2.68 Å)", "Te3": "1 Co at 2.50 Å, 2 Rh at 2.65 Å and 1 Te at 2.94 Å"}, "shortest_distances_of_other_pairs_Å": {"Co–Co": 3.9, "Rh–Rh": 3.9}, "lowest_mixture_of_other_formulas": [{"formula": "CoTe2", "space_group": "Pnnm", "share_of_atoms": 0.667, "formation_energy_eV_per_atom": -0.167, "structure_is_from": "the Materials Project"}, {"formula": "RhTe2", "space_group": "C2/m", "share_of_atoms": 0.333, "formation_energy_eV_per_atom": -0.469, "structure_is_by_analogy": true}], "energy_above_that_mixture_meV_per_atom": 14}, "structure": {"cell": {"a": 19.51, "b": 3.896, "c": 5.399, "beta": 90.24}, "sites": [["Co", "4i", 0.3402, 0, 0.4898], ["Rh", "2a", 0, 0, 0], ["Te", "4i", 0.1224, 0, 0.7812], ["Te", "4i", 0.2163, 0, 0.2742], ["Te", "4i", 0.453, 0, 0.7118]], "relaxed_in": "r²SCAN", "before_relaxation": {"source": "a guess, made by putting other elements into another crystal's structure, and relaxing or resizing it with learned potentials", "space_group": "C2/m", "cell": {"a": 19.474, "b": 3.876, "c": 5.411, "beta": 90.42}, "sites": [["Co", "4i", 0.3398, 0, 0.4967], ["Rh", "2a", 0, 0, 0], ["Te", "4i", 0.1218, 0, 0.7753], ["Te", "4i", 0.218, 0, 0.2697], ["Te", "4i", 0.4528, 0, 0.7139]]}}, "notes_on_the_results": {"notes": ["Through its 6 Te, Co shares edges with 4 Co, and corners with 4 Rh. Through its 6 Te, Rh shares edges with 2 Rh, and corners with 8 Co.", "The RhTe₂ in the mixture lies 37 meV per atom below a measured form, which is in space group Pa-3 (COD 4124648).", "The relaxed crystal is itself among the listed phases, one built by analogy with a form of Co₂RhSe₆.", "No lower state came from starting with parallel or opposed spins."]}, "run_times": {"relaxation_and_ground_state": ["The learned potential PET-OMat, first guess at the structure, which DFT may not use (9 atoms): 9 s on 4 vCPUs (AMD EPYC).", "r²SCAN single point, 3 runs (9 atoms): from 12 s (200 k-points, light settings) to 21 s (48 k-points, spin-polarised) on 4 vCPUs (AMD EPYC), summing to 51 s.", "r²SCAN single point, 16 runs: from 12 s (9 atoms, 450 k-points) to 46 s (18 atoms, 120 k-points, spin-polarised, light settings) on 16 vCPUs (AMD EPYC), summing to 6.1 min.", "r²SCAN relaxation, 5 runs: from 18 s (9 atoms, 200 k-points, 8 steps) to 90 s (18 atoms, 80 k-points, spin-polarised, 11 steps) on 16 vCPUs (AMD EPYC), summing to 4.8 min.", "r²SCAN single point with band energies (9 atoms, 200 k-points, bands at 311 k-points): 23 s on 16 vCPUs (AMD EPYC).", "r²SCAN single point with density of states (9 atoms, 120 k-points, 960-point k-mesh for the density of states): 18 s on 16 vCPUs (AMD EPYC).", "r²SCAN+SOC single point with density of states (9 atoms, 120 k-points, 960-point k-mesh for the density of states): 42 s on 16 vCPUs (AMD EPYC).", "Together these used 3.3 vCPU-hours."]}}